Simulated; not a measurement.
{"material": "amorphous Si₈₀Al₂₀ oxynitride with 48% N", "nominal_atomic_percent": {"Al": 7.9, "N": 29.04, "O": 31.46, "Si": 31.59}, "how_its_cells_were_made": "The learned potential PET-MAD-S 1.6 cooled 6 melts of about 102 atoms (starting temperature 3800 to 4300 K) at 83 to 94 K/ps, with its pressure corrected to DFT's, to 45% of their starting temperature, and then to 300 K in a few ps. VASP, in r²SCAN+rVV10 without spin, then relaxed each glass's atoms and volume at 0 K. Springs kept the hot anions from pairing. So fast a quench leaves more disorder than a real glass has, and the composition may really crystallise or unmix.", "cell": "Number 5 of 6. One cell's values scatter about the glass's.", "atoms_in_the_cell": {"Al": 8, "N": 30, "O": 33, "Si": 33}, "structure": {"method": "A learned potential's quench, last relaxed in r²SCAN+rVV10 by our DFT code.", "cubic_cell_side_angstrom": 10.524, "positions_angstrom": {"Al": [[2.98, 0.22, 0.56], [0.33, 8.49, 10.13], [3.78, 4.55, 9.51], [10.45, 1.4, 10.36], [9.81, 6.89, 7.55], [7.99, 2.06, 1.31], [1.04, 8.93, 2.23], [1.93, 5.39, 1.87]], "N": [[1.49, 7.13, 9.84], [5.94, 5.64, 2.71], [4.0, 7.24, 4.29], [4.06, 0.63, 9.68], [3.98, 5.27, 7.82], [3.46, 6.82, 1.5], [8.18, 6.25, 6.68], [10.28, 5.29, 5.25], [8.87, 6.18, 2.98], [6.58, 2.26, 10.51], [0.51, 5.52, 7.89], [6.31, 9.95, 10.04], [1.67, 0.8, 4.92], [9.8, 2.23, 3.91], [7.81, 4.1, 4.39], [7.78, 8.89, 5.82], [6.92, 8.13, 8.51], [9.91, 8.45, 1.2], [0.96, 3.15, 6.68], [4.2, 7.73, 9.41], [7.96, 8.86, 2.68], [5.27, 7.5, 6.69], [2.09, 9.18, 0.61], [10.19, 8.7, 7.14], [1.26, 6.92, 2.85], [0.08, 10.45, 2.64], [2.56, 9.2, 3.26], [5.19, 4.89, 0.16], [3.32, 3.03, 5.38], [7.06, 1.69, 2.92]], "O": [[3.74, 9.68, 5.64], [3.43, 3.04, 8.86], [4.61, 2.94, 2.8], [9.35, 7.18, 9.23], [6.11, 10.5, 7.22], [6.16, 9.96, 4.42], [2.35, 5.36, 5.75], [2.47, 1.12, 7.47], [10.17, 5.15, 10.45], [9.97, 2.48, 9.08], [7.69, 4.75, 9.55], [0.42, 4.58, 2.56], [1.86, 2.49, 2.84], [8.88, 3.52, 6.81], [5.83, 7.61, 0.82], [10.27, 0.99, 7.08], [7.62, 4.0, 1.52], [7.97, 6.61, 0.71], [3.02, 4.77, 3.09], [4.85, 0.65, 1.48], [2.18, 4.79, 10.47], [0.05, 10.14, 9.44], [8.75, 0.49, 0.76], [7.54, 1.44, 5.52], [10.11, 7.82, 4.55], [2.86, 7.66, 6.94], [5.07, 5.01, 5.31], [6.6, 7.19, 4.49], [10.01, 2.48, 1.27], [8.38, 0.0, 8.28], [1.77, 1.39, 10.28], [4.2, 0.85, 3.87], [9.59, 10.33, 4.98]], "Si": [[3.94, 8.11, 5.79], [6.89, 10.52, 5.81], [0.26, 2.98, 2.65], [3.02, 10.37, 4.36], [2.88, 7.75, 0.04], [10.41, 6.3, 3.83], [0.96, 4.84, 6.39], [7.58, 5.0, 2.9], [0.97, 5.56, 9.54], [10.07, 2.58, 7.48], [0.13, 0.72, 4.15], [8.03, 2.35, 4.22], [5.32, 6.17, 4.21], [2.11, 2.01, 6.12], [9.18, 9.9, 1.89], [4.05, 6.97, 7.85], [6.96, 9.85, 8.49], [6.63, 3.98, 0.06], [2.91, 1.57, 8.95], [5.53, 0.89, 10.44], [6.97, 7.47, 6.89], [5.32, 1.48, 2.87], [3.73, 4.6, 6.19], [8.66, 7.46, 1.89], [5.79, 8.28, 9.87], [2.89, 7.54, 3.08], [8.77, 5.87, 10.04], [9.92, 10.18, 7.94], [8.67, 4.81, 5.79], [9.55, 8.86, 5.61], [5.12, 6.18, 1.29], [7.12, 8.67, 4.14], [3.2, 3.26, 3.59]]}}, "density": {"method": "The volume that VASP's r²SCAN+rVV10 gave after the learned potential's quench.", "known_error": "It was 4% from the measured density (root mean square) in 45 oxide glasses and dense films.", "g_per_cm3": 2.98}, "thermal_conductivity": {"method": "Calculated by the harmonic theory of Allen and Feldman, in r²SCAN+rVV10 without spin, by our plane-wave PAW DFT code. That relaxed the cell's atoms again at its volume, to 0.003 eV/Å, and found its force constants by perturbation theory, at 500 eV and Γ. They were interpolated to 4×4×4 wavevectors, with the long-ranged forces of the Born charges. A mode's diffusivity sums its couplings to the others by the heat flux, and we gave that sum's delta function a Gaussian's standard deviation of 1.6 meV, which is four spacings of the lower half of the modes. The modes have Bose–Einstein statistics, and the structure is frozen at every temperature. Anharmonicity, the long free paths of sound waves, any electrons' heat and a film's interfaces are left out.", "known_error": "It usually reads low, and it failed its check on films. For about 55 bulk oxide glasses at room temperature, it gave a median 0.8 of the measured value, and 0.65 to 1.1 for eight in ten. About a quarter of those were measured as diffusivities, which we multiplied by our own heat capacities. For 19 oxide and nitride films the median was 0.8 too, but that range was 0.5 to 1.6, and it predicted the changes between one laboratory's films no better than assuming none. In–Zn and In–Ga–Zn oxides read 0.45 to 0.75, and no oxide of Hf or Zr could be checked. Other temperatures are nearly unchecked, and the cold values can be much lower still, as Si₃N₄'s was at 100 K.", "at_300_k_w_per_m_k": 1.22, "along_x_y_and_z_at_300_k_w_per_m_k": [1.21, 1.26, 1.2], "by_temperature_w_per_m_k": {"100 K": 0.459, "150 K": 0.731, "200 K": 0.942, "250 K": 1.1, "300 K": 1.22, "400 K": 1.39, "500 K": 1.49, "600 K": 1.55}}, "dielectric_response": {"method": "Perturbation theory in r²SCAN+rVV10 by our DFT code, on a shifted 2×2×2 mesh, with the ions' part from the harmonic modes at Γ. One soft mode can dominate that part in a cell.", "known_error": "These weren't themselves checked against measurements. In 356 oxide cells both constants were a median 2% above those of a method in VASP, whose static constant erred by about 25% against measured oxides. That one was 1.6 to 1.8 times too high for five of nine films with much La or Zr, and only 0.4 to 0.6 of the four highest measured constants, those of Nb₂O₅, SrTa₂O₆, LaLuO₃ and a bismuth borate.", "electronic_dielectric_constant": 3.31, "static_dielectric_constant": 8.33, "mean_born_charges_e": {"Al": 2.81, "N": -2.26, "O": -1.88, "Si": 3.26}}, "run_times": ["r²SCAN+rVV10 relaxation, perturbation theory with a field and Allen–Feldman sums in our DFT code (104 atoms): 417 s on 16 vCPUs (AMD EPYC)."]}